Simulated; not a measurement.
{"formula": "Na5SiP3", "space_group": "P2_1/c", "property": "orbital make-up of the electronic states", "method": {"name": "r²SCAN, with Löwdin's projections of the states", "program": "our DFT code", "known_error": "In our tests on 61 crystals, our DFT code and VASP agreed within 0.05 eV on a centre and 1 point on a share nine times in ten, but another choice of orbitals often changes a share by 10 to 60% of itself, and typically moves a centre by 0.1 eV, or by 0.3 for an early metal's d and 0.7 for a metal's p."}, "notes": ["Our DFT code projects the states on free atoms' orbitals, made orthogonal by Löwdin's method, and our own script averages over energy, so counts and shares are approximate.", "A shell's centre is the mean energy of the middle 80% of its filled states, over all its element's atoms, and its marks are the means around their 10% and 90% points. Its count includes its share of the bonds, so a formally empty shell has one too.", "Energies are from the valence-band top, and states are counted down to −17 eV. A shell may have gaps between its marks, so its centre is a mean and needn't be a level. Weight in a distant band can pull a mark far out, and the centre too.", "The shares of the highest filled and the lowest empty state are means over any states that are degenerate with them. Those within 0.3 eV can differ, since a flatter band nearby can outweigh that state.", "The remaining notes are on the crystal's structure and ground state.", "The gap in r²SCAN is typically 20 to 30% too narrow, by our tests."], "caution": "Some of these results are doubtful; see the notes after them.", "values": {"filled_shells": {"Si 3p": {"electrons_per_atom": 2.5, "centre_eV": null, "lower_mark_eV": null, "upper_mark_eV": -2.1}, "P 3p": {"electrons_per_atom": 4.4, "centre_eV": -1.62, "lower_mark_eV": -4.3, "upper_mark_eV": -0.3}}, "shares_within_0.3_eV_of_the_valence_band_top_percent": {"P 3p": 95, "the rest": 5}, "shares_within_0.3_eV_of_the_conduction_band_bottom_percent": {"P 3p": 26, "Si 3p": 10, "the rest": 63}, "shares_of_the_highest_filled_state_percent": {"P 3p": 97, "the rest": 3}, "shares_of_the_lowest_empty_state_percent": {"P 3p": 21, "Si 3p": 11, "the rest": 68}}, "structure": {"cell": {"a": 7.892, "b": 7.275, "c": 15.196, "beta": 120.67}, "sites": [["Na", "4e", 0.0541, 0.0076, 0.2427], ["Na", "4e", 0.2434, 0.5268, 0.5811], ["Na", "4e", 0.3369, 0.6556, 0.2583], ["Na", "4e", 0.3411, 0.1633, 0.9187], ["Na", "4e", 0.4131, 0.0156, 0.5881], ["Si", "4e", 0.0109, 0.1385, 0.5834], ["P", "4e", 0.019, 0.181, 0.4348], ["P", "4e", 0.2596, 0.7422, 0.4207], ["P", "4e", 0.2972, 0.2291, 0.7212]], "relaxed_in": "r²SCAN", "starting_structure": "a calculated one from the Materials Project"}, "ground_state": {"method": "r²SCAN", "program": "our DFT code", "energy_above_hull_meV_per_atom": 0, "magnetic_order": "none"}, "notes_on_the_results": {"notes": ["Part of Si 3p lies far down, among the s bands, which pull its lower mark down to −9.8 eV, and can pull its centre too, which comes out at −5.13 eV, so neither is given as a value.", "The rest of the states lies in shells that aren't named, such as most elements' outer s, or in no orbital, as between the atoms. At the conduction-band bottom it is so large that the named shells are a poor description. Most metals' empty p shells aren't projected on, so their neighbours' counts and shares take in part of that weight."]}, "run_times": {"this_property": ["Our DFT code, r²SCAN single point with density of states (36 atoms, 48 k-points, 280-point k-mesh for the density of states): 2.2 min on 16 vCPUs (AMD EPYC)."]}}